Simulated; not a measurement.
{"formula": "Li2NiMn2TiO8", "space_group": "C2/m", "property": "refractive index and optical absorption", "method": {"name": "r²SCAN+U by independent particles, moved to HSE06's gap, without excitons, local fields, phonons or spin–orbit coupling", "program": "dft", "known_error": "We have no test on magnets, and in our tests on 54 other crystals with direct gaps over 1.2 eV, it missed the refractive index measured below the gap by 3% on average."}, "notes": ["In a magnet one shift for all transitions is crude, and those within an ion's own shell, which colour many such crystals, are missing.", "The onsets share the error of HSE06's gap. In our tests on 44 magnetic insulators of 3d metals, HSE06 missed the measured gap, mostly an edge of absorption, by 0.7 eV on average, and was usually too wide.", "The remaining notes are on the crystal's structure and ground state.", "In our tests on oxides, the gap in r²SCAN with a U missed measured ones by 0.5 eV on average, and was about as often too wide as too narrow.", "r²SCAN+U can choose the wrong magnetic order, or give one to a crystal that really has none."], "caution": "The crystal's structure or ground state is in some doubt; see the notes after the results.", "structure": {"cell": {"a": 10.097, "b": 5.753, "c": 5.873, "beta": 124.74}, "sites": [["Li", "4i", 0.3843, 0, 0.1415], ["Ni", "2a", 0, 0, 0], ["Mn", "4f", 0.25, 0.25, 0.5], ["Ti", "2c", 0, 0, 0.5], ["O", "4i", 0.2411, 0, 0.7135], ["O", "4i", 0.2457, 0, 0.2831], ["O", "8j", 0.0217, 0.2329, 0.2833]], "relaxed_in": "r²SCAN+U (U = 2.4 eV on Ni, 1.7 eV on Mn and 1.4 eV on Ti)", "starting_structure": "a calculated one from the Materials Project"}, "values": {"refractive_index_at_long_wavelengths": 2.23, "electronic_permittivity": 4.98, "refractive_index_at_589_nm": 2.34, "refractive_index_at_589_nm_by_polarisation": {"perpendicular to the ab plane": 2.24, "along a": 2.37, "along b": 2.41}, "birefringence_at_long_wavelengths": 0.144, "birefringence_at_589_nm": 0.169, "abbe_number": null, "onset_of_direct_absorption_at_1_per_μm_eV": 3.23, "onset_above_band_gap_eV": 0.63, "onset_of_direct_absorption_at_10_per_μm_eV": 3.68, "direct_absorption_at_589_nm_per_μm": 0, "efficiency_of_an_ideal_solar_cell_0.5_μm_thick_by_direct_absorption_percent": 3.5}, "ground_state": {"method": "r²SCAN+U", "program": "dft", "energy_above_hull_meV_per_atom": 30, "magnetic_order": "antiferromagnetic"}, "notes_on_the_results": {"notes": ["Every transition is moved up by 1.08 eV, which makes the least direct gap 2.61 eV, as in HSE06. That is also its band gap, to within 0.02 eV.", "The transition across r²SCAN+U's least direct gap is forbidden or nearly so: its Kane energy 2|p|²/m is under 0.01 eV. The first transition at that point whose mean Kane energy is 1 eV or more lies 2.62 eV higher.", "Direct absorption that is under 1 per μm, but can still matter in a thick piece, begins at the least direct gap of 2.61 eV.", "Some polarisation reaches 1 per μm at 3.18 eV, and at 3.29 eV all of them do, a spread of 0.11 eV. The first polarisation lies nearly perpendicular to the ab plane and the last along a, 87° apart.", "Up to 10 eV, the mean ε₂, smoothed by 0.1 eV, has peaks of 6.1 at 5.5 eV, 6.2 at 6.7 eV, 5.7 at 7.8 eV and 5.2 at 8.4 eV.", "The mean index rises by 0.0977 from 656 to 486 nm, for an Abbe number of 13.7, which doesn't count, since the crystal absorbs at or near those wavelengths.", "Sunlight (AM1.5G) offers 5.1 mA/cm² above the band gap of 2.60 eV, of which a film 500 nm thick on a mirror, with no reflection at its front, absorbs 1.7. With only the radiative loss of a perfect absorber with that gap, a film's efficiency would be 3.5%.", "The remaining notes are on the crystal's structure and ground state.", "In rougher runs, whose k-points may differ, another magnetic order lies only 0.8 meV per Ni or Mn atom above the one that is given, and has a gap in r²SCAN+U that is about 0.4 eV narrower."]}, "run_times": {"this_property": ["HSE06 single point with band energies (28 atoms, 24 k-points, bands at 6 k-points, spin-polarised): 52 s on 16 vCPUs (AMD EPYC).", "r²SCAN+U single point with independent-particle optics (28 atoms, 160 k-points, 40-point k-mesh for the optics, 223 bands, k·p interpolation between the k-points, spin-polarised): 1.8 min on 16 vCPUs (Intel Xeon).", "r²SCAN+U single point with independent-particle optics (28 atoms, 160 k-points, 1 k-point for the optics, 77 empty bands, spin-polarised): 76 s on 16 vCPUs (Intel Xeon).", "Together these used 63 vCPU-minutes."]}}